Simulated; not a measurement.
{"formula": "Ti2SnC", "space_group": "P6_3/mmc", "property": "the elastic constants, and the bulk, shear and Young's moduli", "method": {"name": "small strains, starting from the crystal as relaxed in rVV10", "program": "VASP 6.6.1", "run_in": "rVV10", "as_run": ["VASP strained the relaxed crystal, in rVV10."], "in_general": "The cell is strained slightly along each independent direction, its atoms are relaxed, and the elastic constants are read from the stresses, in the ground state's own method and magnetic order. The moduli are Hill's means for a dense polycrystal at 0 K. They say how a perfect crystal gives at first, and nothing of when it yields or breaks. Our DFT code, VASP or ABINIT gives the forces and stresses, and our own scripts fit the constants to them. Outside our DFT code they also relax the atoms, and they correct VASP's stress for its cutoff."}, "notes": ["VASP strained the relaxed crystal, in rVV10."], "structure": {"cell": {"a": 3.195, "c": 13.814}, "sites": [["Ti", "4f", "1/3", "2/3", 0.5808], ["Sn", "2c", "1/3", "2/3", 0.25], ["C", "2a", 0, 0, 0]], "relaxed_in": "rVV10", "starting_structure": "a calculated one from the Materials Project"}, "values": {"bulk_modulus_in_GPa": 132, "shear_modulus_in_GPa": 90, "Young's_modulus_in_GPa": 220}, "notes_on_the_results": {"notes": ["Elastic constants in GPa (atoms relaxed under strains of about 2%, x along a and y in the plane of a and b): C₁₁ = 252, C₁₂ = 79.6, C₁₃ = 69.0, C₃₃ = 254, C₄₄ = 91.7.", "A polycrystal, by Hill's mean: bulk modulus 132 GPa, shear modulus 89.8 GPa, Young's modulus 220 GPa, Poisson's ratio 0.22."]}, "run_times": {"this_calculation": ["The learned potential PET-OMat, finite-difference Hessian to precondition DFT's relaxation, 4 runs (8 atoms): 10 to 12 s each on 4 vCPUs (AMD EPYC), summing to 45 s.", "VASP, rVV10 relaxation in a fixed cell for the elastic constants, 4 runs (8 atoms, 2,205 k-points, 3 steps): 8.3 to 36 min each on 16 vCPUs (AMD EPYC), summing to 88 min.", "Together these used 23 vCPU-hours."]}}